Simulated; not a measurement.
{"material": "amorphous SiO₂/largely crystalline HfO₂ with an oxide layer of 75% Sm and 25% Ta", "family": "dipole layers between amorphous silica and largely crystalline hafnia", "design": {"dopant": "Sm", "codopant": "Ta", "share": 25}, "added_cations_1e14_per_cm2": {"Sm": 5.44, "Ta": 1.81}, "method": "Learned potentials made this structure. NEP89 quenched the two films, and PET-MAD relaxed them, and then, with every mass set to 25 u, melted the middle of the stack at 5000 K, held it at 3200 K for 4.5 ps, cooled it to 1400 K in 9 ps and then to 100 K, and relaxed it. r²SCAN in our DFT code at 500 eV (PAW, Γ point, dipole correction) then relaxed it for up to 12 steps, towards 0.12 eV/Å. Atoms tagged 0 stayed where the potentials put them, and those tagged 2 moved as one body. The undoped stacks' and crystalline oxides' values were calculated beforehand in our DFT code, with the same PAW files. A threshold shift is the vacuum step of a blank, which is the same stack with a layer of HfO₂, less this stack's. The learned potential is poor for open 4f shells, so it melted Y in place of Sm, and only the DFT relaxation tells the two apart. There Sm is trivalent, with its 4f electrons held in the core, so their levels are left out of the gap.", "check_against_measurements": "This method missed its check: for six elements, differences between mean shifts were 0.32 V off, where 0.25 was allowed and predicting no change gives 0.44. That supports a large change's direction, and not its size. The other quantities are unchecked. No measured shift was compared for Sm.", "limits": "There is no silicon channel, gate metal or fixed charge, and the layer was put at the interface by hand. The potentials have no explicit long-range electrostatics. PET-MAD's energies favour large dipoles more than r²SCAN's do, so it probably exaggerates differences between layers. The slab's free faces can set its gap. The melt's height is fixed by an assumed volume for each oxide, which the added thickness mostly repeats.", "note": "This is one small glass. Its step scatters from glass to glass by 0.6 to 1.2 V, depending on the layer, so only the mean of many is a prediction. A state's shares are as our DFT code divides it among the atoms, and another division would give other shares.", "caution": "Some of these results are doubtful; see the notes after them.", "zero_of_the_shifts": "The blank only adds HfO₂ to HfO₂, which should shift nothing, yet its vacuum step lies 0.26 ± 0.05 V from that of the stack with no layer, for an unknown cause. So the zero of these shifts is unsure by about that much, and those from the blank were mostly more negative than the measured ones.", "threshold_shift_of_all_cells_V": {"mean": -0.351, "standard_error": 0.07, "cells": 128, "mean_from_the_stack_with_no_layer": -0.087}, "r2SCAN": {"vacuum_step_hafnia_less_silica_eV": -3.089, "slab_gap_eV": 3.151, "highest_filled_state_shares": {"Si": 0.02, "O": 0.95, "Hf": 0.0, "Sm": 0.02, "Ta": 0.0}, "lowest_empty_state_shares": {"Si": 0.01, "O": 0.34, "Hf": 0.06, "Sm": 0.01, "Ta": 0.58}, "threshold_shift_V": 0.687, "largest_force_left_eV_per_angstrom": 0.069, "dopants": {"Sm": {"effective_coordination_number": 4.75, "oxygen_bond_angstrom": 2.275, "share_of_its_oxygens_on_Si": 0.62, "share_of_its_oxygens_on_Hf": 0.24}, "Ta": {"effective_coordination_number": 4.71, "oxygen_bond_angstrom": 1.927, "share_of_its_oxygens_on_Si": 0.5, "share_of_its_oxygens_on_Hf": 0.3}}, "Si_O_Si_bridges": 38, "oxygens_on_one_Si": 20, "O_O_bonds": 0}, "structure_from_the_learned_potentials": {"cell_angstrom": [10.5, 10.5, 30.0], "elements": "Si O O O O O Si Si Si O O Si O O O O Si O Si O O Si Si O O O Si O O Si O O Si Si O Si O Si O O Si Si Si O O O O O Si O O O O O O O O O Si O O O Si O Si O Si O O O Si O Hf Hf Hf O O O O O O O O O O O O Hf Hf Hf O O Hf Hf Hf O Hf Hf O Hf Hf O O O O O Hf O O O Hf Hf O Hf O O O Hf O Hf O O O O O O O O Hf O O O O O O Hf Hf Hf O Hf O O O O Sm Sm O O O O O Ta O O O O Sm Sm Ta O O O O Sm Sm O", "tags": "1110001011101001010110000001010001111000110010010101001010110110100101012222112221122111111211222121212111221111211122122111122222122121222111221111111111111111111111", "positions_angstrom": [[9.864, 6.622, 15.351], [9.348, 5.137, 10.004], [0.306, 4.289, 11.943], [1.648, 9.165, 5.878], [3.771, 7.743, 5.5], [7.476, 1.032, 6.14], [1.768, 4.684, 15.202], [8.667, 5.42, 8.554], [5.16, 2.267, 16.91], [6.365, 8.337, 15.3], [8.464, 6.732, 14.492], [5.131, 8.196, 6.287], [0.142, 8.038, 15.367], [7.151, 5.95, 8.434], [3.136, 3.356, 7.443], [7.859, 10.121, 11.207], [9.757, 3.975, 6.531], [9.372, 6.07, 16.833], [4.71, 3.02, 7.415], [6.94, 8.166, 12.772], [1.581, 4.312, 9.619], [0.182, 9.459, 6.494], [2.316, 7.725, 6.196], [6.136, 0.165, 8.163], [9.752, 8.157, 6.156], [8.655, 4.036, 7.72], [6.038, 0.501, 6.603], [5.173, 2.85, 12.598], [9.465, 2.635, 5.726], [2.358, 7.216, 11.349], [4.958, 1.707, 6.477], [1.26, 6.576, 5.777], [10.224, 6.617, 6.341], [5.079, 1.28, 12.365], [1.006, 6.563, 10.688], [6.946, 7.316, 14.167], [7.854, 2.123, 18.989], [5.891, 5.716, 7.445], [1.317, 1.88, 8.744], [0.708, 3.971, 7.248], [5.949, 1.35, 9.42], [7.488, 9.714, 12.717], [0.189, 0.71, 8.903], [9.818, 6.382, 7.913], [6.09, 0.916, 17.061], [0.458, 9.828, 8.069], [9.933, 0.17, 5.778], [5.848, 6.108, 14.16], [9.016, 1.282, 6.494], [3.174, 6.098, 12.194], [6.062, 6.858, 6.271], [10.085, 0.632, 10.402], [9.345, 1.273, 8.115], [4.539, 5.926, 8.336], [6.196, 0.246, 13.166], [2.402, 7.455, 7.806], [1.233, 4.05, 16.609], [9.585, 5.311, 5.603], [0.422, 5.064, 10.557], [1.804, 8.467, 12.208], [4.741, 8.423, 7.857], [5.146, 0.847, 10.779], [0.951, 2.589, 17.223], [5.104, 2.772, 8.959], [8.543, 1.087, 10.892], [5.697, 9.625, 5.78], [1.774, 3.389, 8.314], [3.432, 7.636, 10.145], [5.662, 4.224, 6.845], [8.75, 9.825, 13.675], [3.788, 7.325, 8.613], [7.455, 1.756, 9.866], [4.452, 4.541, 24.06], [7.952, 9.794, 24.079], [6.202, 1.877, 22.964], [7.952, 0.762, 22.686], [2.686, 7.437, 20.706], [3.847, 8.994, 16.18], [6.204, 8.5, 24.448], [4.453, 3.288, 22.476], [7.956, 8.543, 22.493], [0.612, 7.789, 18.7], [1.468, 2.586, 18.792], [6.2, 5.689, 24.493], [6.199, 0.443, 24.5], [0.438, 5.528, 14.698], [6.054, 2.122, 20.773], [2.775, 6.189, 19.068], [4.455, 8.812, 20.392], [6.18, 6.222, 19.128], [6.167, 7.39, 20.858], [4.452, 0.761, 22.678], [9.723, 6.258, 19.031], [0.964, 3.753, 20.427], [4.452, 9.796, 24.076], [0.952, 0.762, 22.679], [0.952, 4.543, 24.066], [7.982, 3.539, 20.374], [4.455, 8.541, 22.492], [6.279, 0.774, 19.164], [7.951, 4.541, 24.064], [7.933, 7.341, 18.982], [2.702, 0.446, 24.496], [8.091, 4.708, 18.548], [0.751, 1.275, 13.53], [4.635, 7.54, 18.809], [2.704, 7.131, 22.973], [9.699, 3.249, 24.439], [9.823, 2.185, 20.678], [9.958, 2.027, 17.351], [4.474, 3.588, 20.323], [0.887, 8.873, 20.376], [9.705, 8.502, 24.449], [7.993, 8.766, 20.398], [9.629, 4.748, 20.545], [1.026, 10.388, 18.683], [7.953, 6.017, 22.68], [9.702, 1.88, 22.968], [4.43, 5.024, 18.798], [9.704, 7.132, 22.974], [2.704, 5.69, 24.494], [1.909, 1.521, 16.492], [6.244, 9.874, 20.631], [9.741, 7.415, 20.831], [2.87, 2.12, 20.802], [2.704, 3.25, 24.431], [0.948, 3.289, 22.482], [9.703, 0.445, 24.5], [2.702, 1.878, 22.962], [7.952, 3.29, 22.479], [2.765, 4.663, 20.674], [9.702, 5.69, 24.494], [0.954, 6.014, 22.68], [1.912, 10.055, 14.909], [0.953, 8.54, 22.492], [9.548, 0.921, 19.038], [0.952, 9.796, 24.075], [6.203, 7.132, 22.972], [6.201, 3.248, 24.433], [2.75, 0.895, 19.23], [2.584, 6.852, 17.214], [7.981, 10.136, 18.778], [4.454, 6.014, 22.675], [2.702, 8.502, 24.446], [5.315, 10.227, 15.323], [4.318, 4.768, 13.245], [8.54, 3.953, 15.218], [1.985, 3.364, 14.243], [6.444, 6.128, 17.002], [4.26, 1.9, 15.627], [2.648, 9.947, 20.645], [7.679, 4.7, 16.647], [0.983, 5.215, 18.985], [3.735, 0.802, 13.256], [3.215, 5.39, 15.123], [6.152, 3.522, 16.708], [9.941, 3.155, 13.408], [1.701, 8.791, 16.781], [2.345, 1.338, 14.522], [8.697, 2.019, 12.168], [4.481, 2.329, 18.47], [4.413, 10.302, 18.923], [9.71, 9.973, 20.58], [4.558, 6.962, 16.137], [0.387, 9.467, 13.432], [6.276, 4.67, 20.49]]}, "structure_after_r2SCAN": {"cell_angstrom": [10.5, 10.5, 30.0], "elements": "Si O O O O O Si Si Si O O Si O O O O Si O Si O O Si Si O O O Si O O Si O O Si Si O Si O Si O O Si Si Si O O O O O Si O O O O O O O O O Si O O O Si O Si O Si O O O Si O Hf Hf Hf O O O O O O O O O O O O Hf Hf Hf O O Hf Hf Hf O Hf Hf O Hf Hf O O O O O Hf O O O Hf Hf O Hf O O O Hf O Hf O O O O O O O O Hf O O O O O O Hf Hf Hf O Hf O O O O Sm Sm O O O O O Ta O O O O Sm Sm Ta O O O O Sm Sm O", "tags": "1110001011101001010110000001010001111000110010010101001010110110100101012222112221122111111211222121212111221111211122122111122222122121222111221111111111111111111111", "positions_angstrom": [[10.097, 6.439, 15.368], [9.363, 5.14, 10.001], [0.315, 4.222, 11.914], [1.648, 9.165, 5.878], [3.771, 7.743, 5.5], [7.476, 1.032, 6.14], [1.995, 4.496, 15.196], [8.667, 5.42, 8.554], [5.414, 2.118, 16.949], [6.618, 8.116, 15.204], [8.726, 6.533, 14.473], [5.131, 8.196, 6.287], [0.329, 7.873, 15.402], [7.151, 5.95, 8.434], [3.136, 3.356, 7.443], [7.971, 9.93, 11.106], [9.757, 3.975, 6.531], [9.64, 5.886, 16.864], [4.71, 3.02, 7.415], [7.174, 7.876, 12.66], [1.587, 4.321, 9.609], [0.182, 9.459, 6.494], [2.316, 7.725, 6.196], [6.136, 0.165, 8.163], [9.752, 8.157, 6.156], [8.655, 4.036, 7.72], [6.038, 0.501, 6.603], [5.478, 2.594, 12.562], [9.465, 2.635, 5.726], [2.474, 7.066, 11.357], [4.958, 1.707, 6.477], [1.26, 6.576, 5.777], [10.224, 6.617, 6.341], [5.209, 1.058, 12.284], [1.036, 6.531, 10.76], [7.212, 7.088, 14.093], [8.169, 1.93, 19.048], [5.891, 5.716, 7.445], [1.317, 1.88, 8.744], [0.708, 3.971, 7.248], [5.939, 1.323, 9.394], [7.602, 9.464, 12.599], [0.189, 0.71, 8.903], [9.818, 6.382, 7.913], [6.364, 0.777, 17.096], [0.458, 9.828, 8.069], [9.933, 0.17, 5.778], [6.151, 5.85, 14.131], [9.016, 1.282, 6.494], [3.293, 5.868, 12.073], [6.062, 6.858, 6.271], [10.111, 0.616, 10.403], [9.345, 1.273, 8.115], [4.539, 5.926, 8.336], [6.261, -0.072, 12.993], [2.402, 7.455, 7.806], [1.532, 3.875, 16.64], [9.585, 5.311, 5.603], [0.43, 5.044, 10.554], [2.064, 8.288, 12.314], [4.741, 8.423, 7.857], [5.116, 0.715, 10.69], [1.252, 2.416, 17.258], [5.104, 2.772, 8.959], [8.549, 0.96, 10.88], [5.697, 9.625, 5.78], [1.774, 3.389, 8.314], [3.468, 7.597, 10.152], [5.662, 4.224, 6.845], [8.78, 9.655, 13.644], [3.788, 7.325, 8.613], [7.437, 1.677, 9.916], [4.785, 4.358, 24.093], [8.285, 9.611, 24.112], [6.535, 1.694, 22.997], [8.285, 0.579, 22.719], [2.995, 7.257, 20.744], [4.123, 8.839, 16.21], [6.537, 8.316, 24.481], [4.786, 3.105, 22.509], [8.289, 8.36, 22.526], [0.873, 7.623, 18.753], [1.805, 2.42, 18.816], [6.533, 5.506, 24.526], [6.532, 0.26, 24.533], [0.673, 5.356, 14.733], [6.363, 1.934, 20.805], [3.103, 5.996, 19.111], [4.771, 8.635, 20.421], [6.496, 6.038, 19.174], [6.493, 7.208, 20.898], [4.785, 0.578, 22.711], [10.039, 6.075, 19.064], [1.283, 3.574, 20.458], [4.785, 9.612, 24.108], [1.285, 0.579, 22.712], [1.285, 4.36, 24.099], [8.302, 3.362, 20.409], [4.787, 8.358, 22.525], [6.598, 0.59, 19.181], [8.284, 4.358, 24.097], [8.252, 7.149, 19.035], [3.035, 0.262, 24.529], [8.388, 4.516, 18.606], [0.929, 1.092, 13.524], [4.942, 7.35, 18.858], [3.037, 6.948, 23.006], [10.032, 3.066, 24.472], [10.156, 2.01, 20.719], [10.251, 1.882, 17.428], [4.797, 3.404, 20.355], [1.192, 8.698, 20.42], [10.038, 8.319, 24.482], [8.309, 8.583, 20.428], [9.941, 4.567, 20.591], [1.318, 10.23, 18.767], [8.286, 5.834, 22.713], [10.034, 1.697, 23.001], [4.756, 4.833, 18.832], [10.037, 6.949, 23.007], [3.037, 5.507, 24.526], [2.139, 1.308, 16.502], [6.564, 9.69, 20.655], [10.064, 7.23, 20.88], [3.187, 1.934, 20.849], [3.036, 3.067, 24.464], [1.28, 3.106, 22.515], [10.036, 0.262, 24.533], [3.035, 1.695, 22.995], [8.285, 3.106, 22.512], [3.091, 4.475, 20.716], [10.035, 5.507, 24.527], [1.287, 5.831, 22.713], [2.144, 9.876, 14.878], [1.286, 8.357, 22.525], [9.857, 0.736, 19.092], [1.285, 9.613, 24.108], [6.536, 6.949, 23.005], [6.534, 3.064, 24.466], [3.066, 0.717, 19.281], [2.846, 6.658, 17.284], [8.302, 9.946, 18.807], [4.786, 5.831, 22.708], [3.035, 8.319, 24.479], [5.594, 10.091, 15.263], [4.568, 4.555, 13.131], [8.751, 3.776, 15.255], [2.161, 3.175, 14.244], [6.777, 5.982, 17.057], [4.494, 1.801, 15.672], [2.966, 9.762, 20.686], [7.96, 4.527, 16.704], [1.299, 5.037, 19.038], [3.895, 0.676, 13.242], [3.437, 5.196, 15.085], [6.415, 3.376, 16.813], [10.031, 2.976, 13.409], [1.947, 8.674, 16.814], [2.523, 1.164, 14.51], [8.676, 1.805, 12.218], [4.75, 2.151, 18.519], [4.727, 10.119, 18.97], [10.011, 9.798, 20.645], [4.834, 6.744, 16.119], [0.503, 9.282, 13.414], [6.594, 4.49, 20.543]]}, "notes_on_the_results": {"known_limit": "Where our DFT code holds a lanthanide's 4f shell in the core, it uses pslibrary's PAW files with an added f projector. That projector was set by agreement with VASP, so a repeat in VASP isn't wholly independent. "}, "run_times": ["melt and quench of 2 cells with the learned potential PET-MAD, 64 runs (166 atoms): 3,091 to 5,809 s each on 4 vCPUs (AMD EPYC, Intel Xeon).", "r²SCAN relaxation in our DFT code, 128 runs (166 atoms): 147 to 1,119 s each on 16 vCPUs (AMD EPYC, Intel Xeon).", "HSE06 single point in our DFT code, 4 runs (166 atoms): 480 to 665 s each on 16 vCPUs (AMD EPYC)."]}